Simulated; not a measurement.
{"material": "amorphous Co₇₅Ga₁₂Zr₇B₆", "nominal_atomic_percent": {"B": 6.0, "Co": 75.0, "Ga": 12.0, "Zr": 7.0}, "how_its_cells_were_made": "The learned potential PET-OMat-S 1.0 cooled 4 melts of about 100 atoms (starting temperature 2800 to 3300 K) at 76 to 91 K/ps, with its pressure corrected to DFT's, to 45% of their starting temperature, and then to 300 K in a few ps. VASP, in r²SCAN at one k-point, with collinear spin from a ferromagnetic start, then relaxed each glass's atoms and volume at 0 K. So fast a quench leaves more disorder than a real glass has, and the composition may really crystallise or unmix.", "cell": "Number 1 of 4. One cell's values scatter about the glass's.", "atoms_in_the_cell": {"B": 6, "Co": 74, "Ga": 12, "Zr": 7}, "structure": {"method": "A learned potential's quench, relaxed in r²SCAN by VASP.", "cubic_cell_side_angstrom": 10.55, "positions_angstrom": {"B": [[8.31, 7.26, 5.58], [5.85, 8.68, 6.77], [9.17, 8.01, 6.85], [7.07, 7.77, 9.42], [4.45, 3.71, 10.21], [0.36, 9.22, 8.73]], "Co": [[5.36, 1.05, 7.95], [0.45, 4.44, 5.36], [1.5, 2.12, 0.62], [4.12, 5.78, 10.41], [7.14, 0.14, 1.74], [9.18, 3.03, 5.15], [2.3, 9.79, 5.86], [4.77, 4.56, 6.24], [6.03, 2.78, 9.39], [6.14, 0.63, 10.2], [9.12, 3.91, 2.86], [8.23, 3.67, 9.0], [6.61, 6.68, 0.68], [2.95, 7.33, 3.18], [5.52, 10.45, 5.85], [9.43, 0.7, 5.87], [4.59, 10.34, 1.35], [5.99, 8.9, 0.36], [6.81, 5.6, 2.87], [3.15, 1.44, 2.16], [9.83, 2.8, 7.42], [5.3, 2.11, 1.28], [8.54, 0.34, 10.18], [4.74, 6.96, 6.76], [7.27, 7.49, 7.42], [9.25, 8.93, 4.65], [1.55, 2.09, 8.68], [10.15, 0.58, 8.15], [8.75, 5.9, 4.17], [3.04, 1.13, 4.6], [0.31, 0.28, 10.26], [1.06, 8.43, 4.1], [3.78, 8.05, 0.83], [7.79, 9.74, 6.47], [4.97, 2.26, 5.74], [7.26, 2.36, 2.88], [2.29, 4.2, 9.8], [5.3, 8.37, 2.7], [8.9, 8.95, 8.62], [7.64, 2.42, 0.52], [0.22, 9.3, 6.66], [0.67, 0.11, 4.39], [2.35, 10.27, 0.52], [4.01, 9.27, 7.36], [9.21, 1.23, 3.6], [4.59, 6.0, 2.07], [2.84, 9.78, 2.99], [1.99, 10.34, 8.43], [9.56, 6.69, 1.56], [3.22, 3.75, 1.34], [2.12, 5.95, 1.15], [10.35, 7.01, 5.54], [3.28, 1.07, 7.03], [5.94, 4.3, 0.93], [10.28, 3.06, 9.85], [4.74, 6.34, 4.35], [6.64, 8.15, 4.94], [7.4, 10.21, 4.0], [3.65, 1.67, 10.07], [0.1, 7.2, 8.03], [0.16, 5.54, 9.84], [7.2, 1.53, 5.35], [7.11, 3.87, 4.67], [4.1, 9.88, 9.57], [0.49, 4.27, 1.29], [8.64, 6.58, 9.47], [5.04, 7.68, 9.07], [6.48, 9.61, 8.52], [2.61, 4.98, 3.36], [6.78, 3.32, 7.0], [8.25, 8.63, 0.35], [3.54, 5.52, 8.15], [9.73, 1.94, 1.36], [10.47, 8.12, 10.34]], "Ga": [[3.96, 3.14, 8.03], [1.07, 1.73, 6.21], [1.12, 4.63, 7.72], [7.74, 8.0, 2.69], [2.75, 3.6, 5.45], [7.8, 1.26, 7.97], [6.64, 5.84, 5.74], [4.17, 8.68, 4.88], [1.45, 8.17, 1.54], [5.24, 0.72, 3.52], [0.48, 5.93, 3.39], [8.42, 4.8, 0.6]], "Zr": [[1.07, 2.68, 3.36], [2.31, 6.52, 5.82], [6.21, 5.36, 8.75], [2.35, 7.66, 9.13], [9.92, 9.83, 2.06], [9.02, 5.29, 7.04], [4.79, 3.64, 3.47]]}}, "density": {"method": "The volume that VASP's r²SCAN gave after the learned potential's quench.", "known_error": "Against 31 measured amorphous metals it was 3% high on average, and its root-mean-square error in a change was 9%.", "g_per_cm3": 8.35}}